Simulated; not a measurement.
{"formula": "BaYS2", "space_group": "R3m", "property": "relaxed structure and formation energy", "method": {"name": "r²SCAN+rVV10", "program": "dft"}, "notes": ["A learned potential took the relaxation's first steps, and DFT finished it. No distortion of lower symmetry was looked for, except any that an order of spins or orbitals brings, so the crystal may be unstable against one.", "The hull is built from a list of measured and predicted phases of these elements, in the same method. Most of those were relaxed by a learned potential and then loosely by DFT, which in a few left the potential's cell as it was.", "In our tests the cohesive energies of 22 transition metals missed by 0.4 eV per atom on average, and a compound carries its elements' errors in proportion.", "The states at the Fermi level are averaged over about 0.1 eV.", "A label such as S1 counts that element's sites, in the structure's order.", "The formation energy is relative to bcc Ba, hcp Y (ferromagnetic in r²SCAN+rVV10, unlike the real metal; the moments lower that metal by about 40 meV per Y atom) and orthorhombic S₈."], "caution": "Some of these results are doubtful; see the notes after them.", "structure": {"cell": {"a": 4.016, "c": 22.144}, "sites": [["Ba", "3a", 0, 0, 0], ["Y", "3a", 0, 0, 0.173], ["S", "3a", 0, 0, 0.574], ["S", "3a", 0, 0, 0.7678]], "relaxed_in": "r²SCAN+rVV10", "before_relaxation": {"source": "a calculated one from the Alexandria database", "space_group": "R3m", "cell": {"a": 4.057, "c": 22.273}, "sites": [["Ba", "3a", 0, 0, 0], ["Y", "3a", 0, 0, 0.1733], ["S", "3a", 0, 0, 0.5738], ["S", "3a", 0, 0, 0.7685]]}}, "values": {"formation_energy_eV_per_atom": -2.293, "energy_above_hull_meV_per_atom": 86, "cohesive_energy_eV_per_atom": 5.47, "band_gap_eV": 0.0, "states_at_fermi_level_per_eV_per_atom": 0.54, "unenhanced_sommerfeld_coefficient_mJ_per_K2_per_mol_of_atoms": 1.28, "density_g_per_cm3": 4.68, "volume_Å3_per_atom": 25.78, "magnetic_order": "none", "dimensions_of_bonding": 3, "is_polar": true, "nearest_neighbours_Å": {"Y–S": 2.76, "Ba–S": 3.1}, "neighbours": {"Ba": "6 S (3 at 3.10 and 3 at 3.22 Å) [BaS₆ trigonal prism]", "Y": "6 S (3 at 2.76 and 3 at 2.81 Å) [YS₆ octahedron]", "S1": "3 Y at 2.76 Å and 3 Ba at 3.10 Å", "S2": "3 Y at 2.81 Å and 3 Ba at 3.22 Å"}, "shortest_distances_of_other_pairs_Å": {"Ba–Y": 3.83}, "lowest_mixture_of_other_formulas": [{"formula": "BaS", "space_group": "Fm-3m", "share_of_atoms": 0.5, "formation_energy_eV_per_atom": -2.448, "structure_is_from": "the Materials Project"}, {"formula": "YS", "space_group": "Fm-3m", "share_of_atoms": 0.5, "formation_energy_eV_per_atom": -2.308, "structure_is_from": "the Materials Project"}], "energy_above_that_mixture_meV_per_atom": 86}, "notes_on_the_results": {"notes": ["Through its 6 S, Ba shares a face with 1 Y, edges with 6 Ba and 3 Y, and corners with 9 Y. Through its 6 S, Y shares a face with 1 Ba, edges with 3 Ba and 6 Y, and corners with 9 Ba.", "Another structure of this formula, one from Alexandria in space group R-3m, lies 78 meV per atom below the crystal. That structure has a formation energy of −2.371 eV per atom and 25.7 Å³ per atom, and is listed with 4 atoms in its primitive cell. On its own mesh of k-points, that structure's gap is zero in r²SCAN+rVV10.", "No lower state came from starting with parallel or opposed spins."], "on_the_method": {"known_error": "On compounds with a large volume per atom in our tests, it missed measured formation enthalpies by 0.06 eV per atom and volumes by 1.7% on average. Its competing phases and elements may have used any of our builds. Put on one zero, their energies agreed within 0.13 meV per atom in nine of ten, but about one magnetic run in fifty ended in another state."}}, "run_times": {"relaxation_and_ground_state": ["The learned potential PET-MAD, first guess at the structure, which DFT may not use (4 atoms): 12 s on 4 vCPUs (Intel Xeon).", "r²SCAN+rVV10 single point, 6 runs: from 7 s (4 atoms, 392 k-points, light settings) to 12 s (8 atoms, 196 k-points, spin-polarised, light settings) on 4 vCPUs (Intel Xeon), summing to 62 s.", "r²SCAN+rVV10 single point, 2 runs (8 atoms, 196 k-points, spin-polarised, light settings): 9 to 10 s each on 16 vCPUs.", "r²SCAN+rVV10 relaxation (4 atoms, 400 k-points, 5 steps): 11 s on 4 vCPUs (Intel Xeon).", "r²SCAN+rVV10 relaxation (4 atoms, 2,646 k-points, 4 steps): 12 s on 16 vCPUs (AMD EPYC).", "r²SCAN+rVV10 single point with band energies (4 atoms, 500 k-points, bands at 213 k-points): 15 s on 4 vCPUs (Intel Xeon).", "Together these used 15 vCPU-minutes."]}}